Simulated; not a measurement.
{"formula": "CaAg2O4", "space_group": "I4_1/a", "property": "point defect", "of": {"defect": "Ca vacancy"}, "method": {"name": "HSE06 supercell at one k-point, with the atoms held where r²SCAN left them after a search in PBEsol, and corrected for its size", "program": "VASP 6.6.1, with our DFT code for the band gap and the permittivities, and pydefect 0.10.1 for the correction"}, "notes": ["Charges from +4 to −2 were calculated, in a supercell of 70 atoms whose images lie 10.1 Å apart. There, at one mean-value k-point, away from Γ, VASP relaxed 58 defect structures with PBEsol, and then, with r²SCAN, the best at each charge that the defect held. A relaxation stops, often at its first step in the second functional, once it is predicted to gain under 4 meV more in the first or 8 meV in the second, and that gain is counted. One that runs out of steps may have up to 50 meV left. The size correction (after Kumagai and Oba) uses a static permittivity of 10.5 to 13.5 by axis.", "At a charge of 0 or above, the vacancy's holes can bond the anions around it in many ways. So further starting structures brought those anions together, or moved one towards the empty site. The most promising new structures, if any, were also relaxed in r²SCAN, and count where it finds them clearly lower. A still lower one isn't ruled out.", "Each charge's spin was chosen at a k-point that splits degenerate levels, and in PBEsol unless another came close there, so a higher one may be the true one.", "The remaining notes are on the crystal's structure and ground state.", "In our tests on oxides and fluorides of Cu or Ag that is beyond divalent, the gap in r²SCAN was typically 45 to 65% narrower than HSE06's, which may itself be too wide."], "caution": "Some of these results are doubtful; see the notes after them.", "values": {"host_band_gap_eV": 2.48, "stable_charges": null, "transition_levels": [{"charges": "+3/+2", "above_valence_band_eV": 0.62, "below_conduction_band_eV": 1.86}, {"charges": "+2/0", "above_valence_band_eV": null, "below_conduction_band_eV": null}, {"charges": "0/-1", "above_valence_band_eV": null, "below_conduction_band_eV": null}, {"charges": "-1/-2", "above_valence_band_eV": 1.39, "below_conduction_band_eV": 1.09}]}, "structure": {"origin_choice": 2, "cell": {"a": 5.939, "c": 10.056}, "sites": [["Ag", "8c", 0, 0, 0], ["Ca", "4b", 0, 0.25, 0.625], ["O", "16f", 0.1488, 0.0456, 0.8233]], "relaxed_in": "r²SCAN", "starting_structure": "a calculated one from the Materials Project"}, "ground_state": {"method": "r²SCAN", "program": "our DFT code", "energy_above_hull_meV_per_atom": 0, "magnetic_order": "none"}, "notes_on_the_results": {"notes": ["VASP then ran HSE06 on seven of the defect's structures and on the perfect cell, with the atoms held. Those are the states that were stable in r²SCAN or might become so, and the hybrid hasn't tested any other charge. The valence-band top is the perfect cell's highest level, moved by r²SCAN's step from its k-point to the true top, and the gap of 2.5 eV is HSE06's by our DFT code.", "The study in r²SCAN has these doubts. The energy at a charge of +3 turns on whether one of its orbitals shifts with a band edge from r²SCAN to HSE06, so neither that nor its levels are settled. The closed shell at a charge of 0 came out unstable beside a stable open one, from whose structure it wasn't started. So a lower form or spin of it may have been missed, and its energy and levels aren't settled. That charge may be the lowest in mid-gap, so the energy there isn't settled. With the Fermi level at the valence-band top, Ag on Ca's site and a distant vacancy of Ag together cost 2.4 eV less, so there this vacancy may turn into such a pair. Whether a charge more positive than +2 is stable isn't known, since that turns on an energy that this method can't give. The hybrid ran only on its structures, so a level beside a charge of 0 isn't settled here either.", "As the Fermi level rises through the gap, the defect's charge seems to go from +3 to +2, then 0, then −1, then −2. (+3/+2) lies 0.62 eV above the valence-band top and 1.86 eV below the conduction-band bottom. (+2/0) isn't settled, and came out 0.86 eV above the valence-band top and 1.62 eV below the conduction-band bottom. It takes more than one electron at once (negative U), and there the charge +1 lies 0.10 eV higher. (0/−1) isn't settled, and came out 1.07 eV above the valence-band top and 1.41 eV below the conduction-band bottom. (−1/−2) lies 1.39 eV above the valence-band top and 1.09 eV below the conduction-band bottom.", "Counting from the valence-band top, the study from r²SCAN's energies, in the same gap, has (+3/+2) at 0.63 eV; (+2/+1) at 0.87 eV; (+1/−1) at 1.02 eV; (−1/−2) at 1.61 eV. Not all of that study's levels are settled.", "At a charge of −2, its 8 nearest O (at first 2.47 to 2.50 Å away) move about 0.15 Å outwards. At a charge of −1, with one unpaired electron and 79% of the atoms' spin on one O, its 8 nearest O (at first 2.47 to 2.50 Å away) move about 0.15 Å outwards. At a charge of 0, its 8 nearest O (at first 2.47 to 2.50 Å away) move by up to 0.3 Å outwards and 0.5 Å inwards, and two O have formed a bond of 1.43 Å. At a charge of +2, with two unpaired electrons and 80% of the atoms' spin on two O, its 8 nearest O (at first 2.47 to 2.50 Å away) move by up to 0.3 Å outwards and 0.5 Å inwards, and two O have formed a bond of 1.42 Å. At a charge of +3, with three unpaired electrons and 84% of the atoms' spin on three O, its 8 nearest O (at first 2.47 to 2.50 Å away) move by up to 0.3 Å outwards and 0.5 Å inwards, and two O have formed a bond of 1.42 Å.", "At a charge of 0, HSE06 leaves a force of 1.5 eV/Å, net of any in the perfect cell, on an atom, so that state might gain up to some tenths of an eV by relaxing.", "HSE06 often makes so wide a gap too narrow, by a few tenths of an eV or, in the widest, by over 2 eV, so levels may lie further from one edge or both than is given, and one just inside the true gap may be missed.", "The remaining notes are on the crystal's structure and ground state.", "Learned potentials relaxed some other structures of this formula and put them higher, and DFT didn't calculate them, so one may still be lower."], "on_the_method": {"known_error": "This sort of defect wasn't checked systematically, but donors' levels deeper than 0.1 eV were 0.3 eV from measured ones on average, and anion vacancies' 0.5 eV."}}, "run_times": {"this_property": ["Our DFT code, r²SCAN single point (14 atoms, 4×4×4 k-mesh): 6 s on 4 vCPUs (Intel Xeon Platinum 8488C).", "Our DFT code, HSE06 single point with band energies (14 atoms, 5×5×5 k-mesh, bands at 2 k-points): 89 s on 16 vCPUs (Intel Xeon).", "Our DFT code, r²SCAN single point with band energies (14 atoms, 5×5×5 k-mesh, bands at 4 k-points): 15 s on 4 vCPUs (Intel Xeon).", "Our DFT code, r²SCAN DFPT Γ-point phonons, permittivity and Born charges with their ground state (14 atoms, 128 k-points, further k-points of its own for the field's response): 41 s on 16 vCPUs (AMD EPYC).", "pydefect, finite-size charge corrections, 72 runs: 2 to 5 s each on 4 vCPUs, summing to 2.8 min.", "Its runs, timed or not, include those on the perfect crystal, and the semilocal search for the defect's structures."]}}